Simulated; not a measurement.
{"formula": "Y2Rh4Ga3", "space_group": "Cmce", "property": "orbital make-up of the electronic states", "method": {"name": "r²SCAN, with Löwdin's projections of the states", "program": "our DFT code", "known_error": "In our tests on 61 crystals, our DFT code and VASP agreed within 0.05 eV on a centre and 1 point on a share nine times in ten, but another choice of orbitals often changes a share by 10 to 60% of itself, and typically moves a centre by 0.1 eV, or by 0.3 for an early metal's d and 0.7 for a metal's p."}, "notes": ["Our DFT code projects the states on free atoms' orbitals, made orthogonal by Löwdin's method, and our own script averages over energy, so counts and shares are approximate.", "A shell's centre is the mean energy of the middle 80% of its filled states, over all its element's atoms, and its marks are the means around their 10% and 90% points. Its count includes its share of the bonds, so a formally empty shell has one too.", "Energies are from the Fermi level, and states are counted down to −12 eV, or −17 for Y 4d, Ga 4s and Ga 4p. A shell may have gaps between its marks, so its centre is a mean and needn't be a level. Weight in a distant band can pull a mark far out, and the centre too.", "Densities of states are of both spins, and are converged to about 5%, except beside narrow peaks and in dips. Those at the Fermi level are averaged over about 0.1 eV, so beside a steep edge they take in its tail.", "The rest of the states lies in shells that aren't named, such as most elements' outer s, or in no orbital, as between the atoms. Most metals' empty p shells aren't projected on, so their neighbours' counts and shares take in part of that weight.", "The d shell of Y is wide enough to take in part of the neighbours' states, so its weight in the filled states and at the Fermi level can be too high."], "values": {"filled_shells": {"Y 4d": {"electrons_per_atom": 1.9, "centre_eV": -2.67, "lower_mark_eV": -6.2, "upper_mark_eV": -0.6}, "Rh 4d": {"electrons_per_atom": 8.4, "centre_eV": -2.4, "lower_mark_eV": -4.1, "upper_mark_eV": -1.0}, "Ga 4s": {"electrons_per_atom": 1.1, "centre_eV": -7.13, "lower_mark_eV": -8.8, "upper_mark_eV": -3.3}, "Ga 4p": {"electrons_per_atom": 2.1, "centre_eV": -3.2, "lower_mark_eV": -6.0, "upper_mark_eV": -0.7}}, "states_at_the_fermi_level_per_eV_per_atom": 0.33, "mean_states_per_eV_per_atom_in_ranges_from_the_fermi_level": {"−1.5 to 0 eV": 0.77, "−0.3 to 0 eV": 0.43, "0 to 0.3 eV": 0.36, "0 to 1.5 eV": 0.47}, "shares_at_the_fermi_level_percent": {"Rh 4d": 39, "Ga 4p": 24, "Y 4d": 22, "Ga 4s": 5, "the rest": 10}, "states_at_the_fermi_level_per_eV_per_atom_of_its_element": {"Y 4d": 0.32, "Rh 4d": 0.29, "Ga 4s": 0.046, "Ga 4p": 0.24}}, "structure": {"cell": {"a": 5.591, "b": 14.865, "c": 7.346}, "sites": [["Y", "8f", 0, 0.1083, 0.4178], ["Rh", "8e", 0.25, 0.4385, 0.25], ["Rh", "8f", 0, 0.1794, 0.0213], ["Ga", "4a", 0, 0, 0], ["Ga", "8e", 0.25, 0.2718, 0.25]], "relaxed_in": "r²SCAN", "starting_structure": "a calculated one from the Open Quantum Materials Database"}, "ground_state": {"method": "r²SCAN", "program": "our DFT code", "energy_above_hull_meV_per_atom": 0, "magnetic_order": "none"}, "notes_on_the_results": {"notes": ["Within 1.5 eV of the Fermi level the density of states, per eV and atom and averaged over about 0.1 eV, is highest (1.56) at the lower end of that range. Within 1.5 eV of the Fermi level it is lowest (0.31) at +0.05 eV."]}, "run_times": {"this_property": ["Our DFT code, r²SCAN single point with density of states (18 atoms, 245 k-points, 1,521-point k-mesh for the density of states): 48 s on 16 vCPUs (AMD EPYC)."]}}